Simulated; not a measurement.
{"formula": "SrSO4", "space_group": "P2_1/c", "property": "spin–orbit splittings at the band edges", "method": {"name": "r²SCAN with spin–orbit coupling", "program": "dft", "known_error": "In our tests on 11 semiconductors with no atom heavier than tellurium, r²SCAN's split-off energies were typically 5% under the measured ones (in Carrier and Wei, arXiv:cond-mat/0403409), while its gaps are usually too narrow, and its spin splittings have had only one test against measurement (Sakano et al., arXiv:1205.3005)."}, "notes": ["The bands, and so the gap, were made self-consistent with spin–orbit coupling, with no atom moved.", "The crystal has an inversion, which with time reversal keeps every level twofold, so no band's spins are split.", "The remaining notes are on the crystal's structure and ground state.", "The gap in r²SCAN is typically 20 to 30% too narrow, by our tests."], "values": {"r²SCAN_gap_without_the_coupling_eV": 6.86, "r²SCAN_gap_with_the_coupling_eV": 6.86, "valence_top_at": "Γ", "conduction_bottom_at": "Γ", "valence_spin_splitting_meV": 0, "valence_spin_splitting_coefficient_α_eV_Å": 0, "conduction_spin_splitting_meV": 0, "conduction_spin_splitting_coefficient_α_eV_Å": 0}, "structure": {"cell": {"a": 6.6, "b": 7.17, "c": 8.452, "beta": 127.11}, "sites": [["Sr", "4e", 0.179, 0.1614, 0.2797], ["S", "4e", 0.3062, 0.6658, 0.1943], ["O", "4e", 0.1272, 0.6732, 0.6246], ["O", "4e", 0.2059, 0.5151, 0.2484], ["O", "4e", 0.3179, 0.6107, 0.0311], ["O", "4e", 0.4338, 0.2168, 0.1355]], "relaxed_in": "r²SCAN", "starting_structure": "a guess, made by putting other elements into another crystal's structure, and relaxing or resizing it with learned potentials"}, "ground_state": {"method": "r²SCAN", "program": "dft", "energy_above_hull_meV_per_atom": 0, "magnetic_order": "none"}, "notes_on_the_results": {"notes": ["Without the coupling, neither edge is a threefold level that lies clear of the other bands, so no split-off energy is given."]}, "run_times": {"this_property": ["r²SCAN+SOC single point with band energies (24 atoms, 36 k-points, with a search for the band edges over many further k-points): 21 s on 16 vCPUs (AMD EPYC)."]}}